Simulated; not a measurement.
{"material": "amorphous SiO₂/largely crystalline HfO₂ with an oxide layer of 50% Ag and 50% Mg", "family": "dipole layers between amorphous silica and largely crystalline hafnia", "design": {"dopant": "Mg", "codopant": "Ag", "share": 50}, "added_cations_1e14_per_cm2": {"Ag": 3.63, "Mg": 3.63}, "method": "Learned potentials made this structure. NEP89 quenched the two films, and PET-MAD relaxed them, and then, with every mass set to 25 u, melted the middle of the stack at 5000 K, held it at 3200 K for 4.5 ps, cooled it to 1400 K in 9 ps and then to 100 K, and relaxed it. r²SCAN at 500 eV (PAW, Γ point, dipole correction) then relaxed it for up to 12 steps, towards 0.12 eV/Å. Atoms tagged 0 stayed where the potentials put them, and those tagged 2 moved as one body. The undoped stacks' and crystalline oxides' values were calculated beforehand in the DFT code, with the same PAW files. A threshold shift is the vacuum step of a blank, which is the same stack with a layer of HfO₂, less this stack's.", "check_against_measurements": "This method missed its check: for six elements, differences between mean shifts were 0.32 V off, where 0.25 was allowed and predicting no change gives 0.44. That supports a large change's direction, and not its size. The other quantities are unchecked. No measured shift was compared for Ag.", "limits": "There is no silicon channel, gate metal or fixed charge, and the layer was put at the interface by hand. The potentials have no explicit long-range electrostatics. PET-MAD's energies favour large dipoles more than r²SCAN's do, so it probably exaggerates differences between layers. The slab's free faces can set its gap. The melt's height is fixed by an assumed volume for each oxide, which the added thickness mostly repeats.", "note": "This is one small glass. Its step scatters from glass to glass by 0.6 to 1.2 V, depending on the layer, so only the mean of many is a prediction. A state's shares are as the DFT code divides it among the atoms, and another division would give other shares.", "zero_of_the_shifts": "The blank only adds HfO₂ to HfO₂, which should shift nothing, yet its vacuum step lies 0.26 ± 0.05 V from that of the stack with no layer, for an unknown cause. So the zero of these shifts is unsure by about that much, and those from the blank were mostly more negative than the measured ones.", "threshold_shift_of_all_cells_V": {"mean": -0.776, "standard_error": 0.081, "cells": 123, "mean_from_the_stack_with_no_layer": -0.506}, "r2SCAN": {"vacuum_step_hafnia_less_silica_eV": -1.396, "slab_gap_eV": 3.092, "highest_filled_state_shares": {"O": 0.47, "Si": 0.02, "Hf": 0.0, "Ag": 0.49, "Mg": 0.01}, "lowest_empty_state_shares": {"O": 0.41, "Si": 0.04, "Hf": 0.04, "Ag": 0.49, "Mg": 0.03}, "threshold_shift_V": -0.066, "largest_force_left_eV_per_angstrom": 0.061, "dopants": {"Ag": {"effective_coordination_number": 2.68, "oxygen_bond_angstrom": 2.222, "share_of_its_oxygens_on_Si": 0.82, "share_of_its_oxygens_on_Hf": 0.27}, "Mg": {"effective_coordination_number": 3.83, "oxygen_bond_angstrom": 1.96, "share_of_its_oxygens_on_Si": 0.73, "share_of_its_oxygens_on_Hf": 0.4}}, "Si_O_Si_bridges": 38, "oxygens_on_one_Si": 20, "O_O_bonds": 0}, "structure_from_the_learned_potentials": {"cell_angstrom": [10.5, 10.5, 28.0], "elements": "O Si O O O O O O O O O O O Si Si Si O O Si Si O O O O Si Si O Si Si O Si O Si O O O O Si O Si Si O O O Si O O O O O Si O O O O O O O Si O Si O Si O O Si Si Si Si O O O Hf O O Hf Hf O O O O O O O O O O O O Hf O O O Hf O Hf O O O O O O Hf O Hf O O Hf Hf Hf O O Hf O O O Hf Hf O O O O Hf O Hf Hf O Hf O Hf O Hf O O Hf Hf O O O Hf O O O Hf O Ag O O O O Mg Ag O Mg Ag Mg Mg Ag", "tags": "01100111000100001100110111110001100100111000001010010110000111100011001111121122222111212221111211212221112211212222112211212122112221122211121211111111111111", "positions_angstrom": [[9.02, 7.674, 5.942], [3.655, 7.654, 14.137], [7.015, 8.481, 14.85], [6.569, 7.898, 8.552], [5.704, 0.952, 7.594], [0.072, 7.72, 12.44], [4.31, 6.976, 12.821], [5.068, 1.346, 11.814], [7.184, 9.766, 6.005], [5.627, 4.313, 5.376], [6.888, 3.154, 7.261], [0.529, 6.499, 10.276], [9.786, 10.264, 5.902], [10.114, 6.482, 6.28], [3.222, 9.884, 6.223], [6.782, 3.162, 5.633], [8.34, 6.979, 16.139], [6.797, 6.119, 17.966], [4.653, 4.762, 6.642], [9.652, 3.538, 5.917], [5.663, 6.237, 10.332], [4.156, 9.229, 14.423], [3.261, 10.345, 7.775], [5.891, 2.574, 9.622], [4.505, 7.186, 11.155], [1.954, 6.171, 9.613], [1.711, 9.914, 10.01], [8.512, 8.49, 15.527], [9.175, 4.836, 8.539], [6.327, 1.685, 5.142], [5.993, 0.391, 6.07], [0.249, 6.06, 14.723], [9.798, 6.939, 11.225], [0.166, 2.249, 5.775], [3.303, 5.57, 6.218], [8.701, 9.7, 16.635], [5.41, 5.811, 7.608], [2.508, 6.942, 6.634], [9.26, 5.059, 17.614], [5.382, 2.778, 11.16], [7.822, 8.736, 9.297], [2.224, 7.022, 8.227], [3.272, 8.268, 6.142], [9.987, 6.098, 7.872], [8.67, 9.215, 6.433], [1.891, 0.118, 5.601], [7.435, 10.027, 10.149], [4.352, 3.371, 7.479], [6.606, 3.562, 11.863], [10.084, 5.055, 5.47], [0.534, 0.724, 6.305], [9.557, 4.183, 9.92], [1.067, 7.062, 5.923], [2.653, 1.873, 9.425], [3.994, 3.622, 11.07], [8.748, 9.251, 8.054], [8.274, 3.358, 5.061], [9.363, 3.619, 7.5], [5.638, 2.512, 8.067], [4.461, 3.258, 14.419], [5.636, 3.797, 15.43], [3.084, 6.642, 10.643], [2.534, 3.234, 10.341], [4.597, 10.316, 5.502], [0.81, 0.624, 7.934], [6.348, 6.304, 8.808], [0.418, 7.485, 14.005], [8.408, 6.428, 17.685], [2.168, 0.381, 8.824], [7.698, 5.417, 8.803], [7.435, 0.488, 14.712], [2.106, 4.534, 9.453], [2.694, 2.759, 13.466], [9.643, 2.88, 16.554], [1.996, 8.066, 14.157], [2.062, 0.803, 22.506], [2.226, 9.948, 18.697], [6.957, 2.874, 15.661], [3.811, 7.202, 22.938], [3.811, 10.009, 22.879], [7.31, 10.011, 22.886], [7.313, 1.952, 22.937], [3.811, 4.76, 22.884], [1.918, 0.825, 17.133], [7.23, 3.567, 19.217], [6.385, 0.611, 17.242], [9.051, 4.806, 20.93], [4.141, 0.846, 15.877], [9.06, 7.528, 21.123], [9.06, 0.806, 22.509], [5.56, 10.054, 20.925], [3.809, 3.44, 19.232], [5.417, 8.732, 17.003], [5.47, 9.857, 18.701], [1.48, 3.659, 14.603], [2.062, 6.054, 22.511], [8.852, 1.199, 18.344], [2.069, 3.494, 17.207], [9.05, 10.055, 20.924], [1.723, 2.943, 11.713], [7.309, 4.762, 22.892], [5.56, 4.806, 20.93], [5.562, 0.805, 22.51], [4.773, 8.716, 10.941], [8.109, 1.407, 16.355], [3.79, 8.759, 19.262], [3.811, 1.95, 22.936], [0.312, 3.391, 21.411], [3.553, 2.172, 17.421], [2.176, 4.746, 18.806], [2.059, 4.802, 20.928], [3.873, 5.918, 18.521], [3.813, 8.64, 21.408], [2.062, 2.276, 21.119], [5.561, 7.527, 21.125], [2.059, 10.051, 20.923], [0.51, 4.543, 16.08], [9.146, 3.235, 18.586], [0.309, 10.01, 22.876], [0.312, 7.202, 22.936], [3.915, 0.768, 18.789], [0.422, 9.275, 19.25], [0.312, 8.639, 21.407], [8.845, 5.877, 11.96], [7.311, 3.396, 21.413], [9.036, 9.615, 18.712], [7.313, 7.204, 22.939], [3.812, 3.391, 21.41], [2.291, 8.854, 16.973], [5.52, 4.745, 18.766], [0.313, 1.951, 22.936], [9.06, 6.056, 22.514], [5.564, 2.278, 21.125], [9.118, 7.602, 18.45], [5.8, 10.051, 15.497], [5.562, 6.055, 22.514], [9.061, 2.279, 21.122], [0.31, 4.76, 22.882], [7.204, 9.095, 19.323], [2.528, 10.225, 15.48], [1.411, 5.9, 17.355], [2.061, 7.525, 21.121], [8.807, 7.842, 10.268], [7.311, 8.645, 21.411], [2.081, 0.907, 13.911], [7.674, 5.637, 13.702], [3.995, 6.845, 15.473], [9.917, 8.576, 14.72], [6.172, 5.271, 15.138], [0.441, 3.56, 19.324], [8.044, 4.456, 10.981], [7.155, 2.045, 13.294], [4.999, 3.693, 16.989], [5.695, 10.307, 10.85], [9.98, 10.315, 10.149], [3.044, 7.096, 17.158], [6.003, 6.966, 16.061], [2.041, 10.382, 12.013]]}, "structure_after_r2SCAN": {"cell_angstrom": [10.5, 10.5, 28.0], "elements": "O Si O O O O O O O O O O O Si Si Si O O Si Si O O O O Si Si O Si Si O Si O Si O O O O Si O Si Si O O O Si O O O O O Si O O O O O O O Si O Si O Si O O Si Si Si Si O O O Hf O O Hf Hf O O O O O O O O O O O O Hf O O O Hf O Hf O O O O O O Hf O Hf O O Hf Hf Hf O O Hf O O O Hf Hf O O O O Hf O Hf Hf O Hf O Hf O Hf O O Hf Hf O O O Hf O O O Hf O Ag O O O O Mg Ag O Mg Ag Mg Mg Ag", "tags": "01100111000100001100110111110001100100111000001010010110000111100011001111121122222111212221111211212221112211212222112211212122112221122211121211111111111111", "positions_angstrom": [[9.02, 7.674, 5.942], [3.817, 7.787, 14.046], [7.203, 8.614, 14.678], [6.569, 7.898, 8.552], [5.704, 0.952, 7.594], [0.213, 7.825, 12.323], [4.441, 7.058, 12.751], [5.154, 1.338, 11.865], [7.184, 9.766, 6.005], [5.627, 4.313, 5.376], [6.888, 3.154, 7.261], [0.57, 6.469, 10.232], [9.786, 10.264, 5.902], [10.114, 6.482, 6.28], [3.222, 9.884, 6.223], [6.782, 3.162, 5.633], [8.531, 7.132, 15.981], [7.013, 6.262, 17.813], [4.653, 4.762, 6.642], [9.652, 3.538, 5.917], [5.687, 6.225, 10.326], [4.347, 9.351, 14.285], [3.261, 10.345, 7.775], [5.816, 2.57, 9.629], [4.537, 7.213, 11.095], [2.001, 6.155, 9.599], [1.679, 9.929, 10.008], [8.695, 8.642, 15.366], [9.175, 4.836, 8.539], [6.327, 1.685, 5.142], [5.993, 0.391, 6.07], [0.425, 6.208, 14.609], [9.889, 6.998, 11.178], [0.166, 2.249, 5.775], [3.303, 5.57, 6.218], [8.888, 9.838, 16.485], [5.41, 5.811, 7.608], [2.508, 6.942, 6.634], [9.462, 5.195, 17.454], [5.411, 2.771, 11.192], [7.833, 8.733, 9.293], [2.224, 7.022, 8.227], [3.272, 8.268, 6.142], [9.987, 6.098, 7.872], [8.67, 9.215, 6.433], [1.891, 0.118, 5.601], [7.449, 10.024, 10.154], [4.352, 3.371, 7.479], [6.64, 3.602, 11.811], [10.084, 5.055, 5.47], [0.534, 0.724, 6.305], [9.548, 4.186, 9.922], [1.067, 7.062, 5.923], [2.689, 1.863, 9.412], [3.956, 3.545, 11.198], [8.748, 9.251, 8.054], [8.274, 3.358, 5.061], [9.363, 3.619, 7.5], [5.638, 2.512, 8.067], [4.636, 3.37, 14.286], [5.829, 3.909, 15.266], [3.118, 6.607, 10.649], [2.518, 3.216, 10.32], [4.597, 10.316, 5.502], [0.81, 0.624, 7.934], [6.348, 6.304, 8.808], [0.596, 7.623, 13.884], [8.622, 6.573, 17.521], [2.168, 0.381, 8.824], [7.698, 5.417, 8.803], [7.69, 0.584, 14.549], [2.184, 4.524, 9.416], [2.86, 2.885, 13.296], [9.863, 3.031, 16.378], [2.168, 8.204, 14.037], [2.31, 0.96, 22.343], [2.462, 10.096, 18.544], [7.166, 2.992, 15.423], [4.059, 7.359, 22.775], [4.059, 10.166, 22.715], [7.558, 10.168, 22.723], [7.56, 2.11, 22.774], [4.059, 4.917, 22.72], [2.131, 0.969, 16.993], [7.466, 3.709, 19.061], [6.598, 0.78, 17.066], [9.299, 4.963, 20.767], [4.342, 0.97, 15.707], [9.308, 7.685, 20.959], [9.308, 0.963, 22.345], [5.808, 10.211, 20.762], [4.046, 3.572, 19.075], [5.653, 8.894, 16.843], [5.711, 10.017, 18.537], [1.714, 3.86, 14.432], [2.309, 6.211, 22.348], [9.077, 1.346, 18.169], [2.305, 3.633, 17.036], [9.298, 10.212, 20.761], [1.65, 2.954, 11.649], [7.557, 4.919, 22.729], [5.808, 4.963, 20.766], [5.81, 0.962, 22.347], [4.76, 8.73, 10.781], [8.327, 1.557, 16.18], [4.036, 8.912, 19.101], [4.059, 2.107, 22.773], [0.56, 3.548, 21.247], [3.784, 2.304, 17.248], [2.413, 4.87, 18.645], [2.307, 4.959, 20.765], [4.111, 6.045, 18.368], [4.061, 8.797, 21.244], [2.31, 2.432, 20.956], [5.809, 7.684, 20.962], [2.306, 10.208, 20.76], [0.732, 4.674, 15.936], [9.378, 3.378, 18.43], [0.557, 10.167, 22.713], [0.56, 7.359, 22.773], [4.155, 0.915, 18.624], [0.66, 9.411, 19.094], [0.56, 8.796, 21.243], [8.979, 5.932, 11.948], [7.559, 3.553, 21.25], [9.275, 9.761, 18.547], [7.561, 7.361, 22.776], [4.06, 3.548, 21.247], [2.516, 8.997, 16.838], [5.755, 4.871, 18.602], [0.561, 2.108, 22.772], [9.308, 6.213, 22.35], [5.812, 2.435, 20.961], [9.331, 7.746, 18.295], [6.006, 10.204, 15.334], [5.81, 6.212, 22.351], [9.309, 2.436, 20.959], [0.558, 4.917, 22.718], [7.446, 9.261, 19.163], [2.718, 10.358, 15.341], [1.617, 6.032, 17.234], [2.309, 7.682, 20.958], [8.848, 7.85, 10.239], [7.559, 8.802, 21.247], [2.196, 1.063, 13.828], [7.863, 5.765, 13.677], [4.176, 6.99, 15.377], [10.11, 8.736, 14.579], [6.326, 5.407, 15.036], [0.678, 3.701, 19.16], [8.051, 4.579, 10.978], [7.484, 2.053, 13.049], [5.244, 3.792, 16.84], [5.699, 10.311, 10.832], [9.913, 10.463, 10.152], [3.239, 7.235, 17.053], [6.186, 7.116, 15.935], [1.909, 10.541, 11.973]]}, "run_times": ["melt and quench of 2 cells with the learned potential PET-MAD, 64 runs (158 atoms): 2,712 to 5,168 s each on 4 vCPUs (AMD EPYC, Intel Xeon).", "r²SCAN relaxation, 124 runs (158 atoms): 103 to 993 s each on 16 vCPUs (AMD EPYC, Intel Xeon).", "HSE06 single point, 3 runs (158 atoms): 887 to 1,082 s each on 16 vCPUs (Intel Xeon)."]}